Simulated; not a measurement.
{"formula": "Na2UO2(BO3)", "space_group": "Cmcm", "property": "surface energy and band edges", "of": {"face": "(1 0 0)", "termination": "NaO, with UO3B at 1.89 Å beneath it as cut"}, "method": {"name": "r²SCAN+U (U = 1 eV on uranium) on a slab, with HSE06 for the band edges that are marked so", "program": "dft", "known_error": "Magnets with a gap are untested, and on ten faces of other crystals ionisation energies were on average 0.8 eV too low in r²SCAN and 0.4 eV off in HSE06, and up to 1.7 and 1.1 too low. No slab in those tests had a U."}, "notes": ["The slab was started in the crystal's magnetic order, and no other was tried at the face.", "The band edges are the crystal's own, and leave out the face's states in the gap.", "The moments are sizes, for each element's outermost atoms, however deep those lie. Each is within a sphere whose radius is about 0.4 of its atom's shortest bond, so a change in that bond at the face changes the value by that alone.", "The cut breaks 17.3 Na–O (2.36 Å) bonds per nm², for the two new faces together.", "In the slab's middle, the orbitals that have a U started from the crystal's own filling. Near its faces they went on from a thinner slab's, which had started from that too. The free atoms were slightly shaken. The outer ions' other fillings weren't searched, and one may lie lower.", "The slab is bare and stoichiometric. A learned potential (PET-OMat) chose its cut and starting positions, from which r²SCAN+U relaxed it, with its middle held. A reconstruction may have been missed.", "The remaining notes are on the crystal's structure and ground state.", "The ground state's moments on uranium are the spins alone, without the orbital moments that spin–orbit coupling brings. The real moments on uranium, and their order, may be quite different, or they may vanish.", "In our tests on UO₂, CeO₂ and CeF₃, the gap in r²SCAN+U was about 1 to 3 eV too narrow (against the measured gaps in Chen and Kaltsoyannis, J. Phys. Chem. C 126, 11426, 2022; Lukens et al., Chemical Science, 2023; and Itoh et al., Journal of Luminescence, 2009).", "With spin–orbit coupling a gap in r²SCAN+U is usually too narrow, so it needn't be nearer the real one than the gap without.", "r²SCAN+U can choose the wrong magnetic order, or give one to a crystal that really has none."], "caution": "Some of these results are doubtful; see the notes after them.", "values": {"surface_energy_J_per_m2": 0.65, "ionisation_energy_eV": 4.43, "electron_affinity_eV": 2.32, "ionisation_energy_hse06_eV": 5.14, "electron_affinity_hse06_eV": 1.58, "gap_at_face_eV": 1.9, "filled_surface_states_above_valence_top_eV": 0.21, "tensile_surface_stress_averaged_over_directions_N_per_m": -0.5, "outer_atoms_move_out_from_slab_middle_A": {"O": 0.03, "Na": -0.18}, "moment_within_spheres_of_topmost_atoms_μB": {"U": 0.77}, "their_moment_within_spheres_in_the_crystal_μB": {"U": 0.78}}, "structure": {"cell": {"a": 9.941, "b": 6.626, "c": 6.972}, "sites": [["Na", "8e", 0.1873, 0, 0], ["U", "4c", 0, 0.356, 0.25], ["B", "4c", 0, 0.802, 0.25], ["O", "4c", 0, 0.0074, 0.25], ["O", "8f", 0, 0.3075, 0.5826], ["O", "8g", 0.1924, 0.3424, 0.25]], "relaxed_in": "r²SCAN+U (U = 1 eV on uranium)", "starting_structure": "a calculated one from the Open Quantum Materials Database", "slab": {"atoms": 90, "thickness_A": 24.9, "surface_cell": {"a": 6.63, "b": 6.97, "gamma": 90.0}}}, "ground_state": {"method": "r²SCAN+U", "program": "dft", "energy_above_hull_meV_per_atom": 0, "magnetic_order": "antiferromagnetic"}, "notes_on_the_results": {"notes": ["In HSE06 the crystal and the slab may have their open shells in different states, so its band edges are less sure.", "The values leave out spin–orbit coupling, which takes the crystal's gap from 2.11 to 1.88 eV, and can move both band edges.", "Another cut of this face gives 0.65 J/m²."]}, "run_times": {"this_property": ["The learned potential PET-OMat, first guess at the structure, which DFT may not use (18 atoms): 10 s on 4 vCPUs (AMD EPYC).", "The learned potential PET-OMat, screening and relaxations of candidate slabs, 3 runs (at most 96 atoms): from 2.8 min (1 face) to 10 min (12 faces) on 16 vCPUs (AMD EPYC), summing to 17 min.", "r²SCAN+U relaxation in a fixed cell, 13 runs (spin-polarised): from 2.2 min (18 atoms, 60 k-points, 5 steps) to 38 min (90 atoms, 9 k-points, cell with vacuum, 5 steps) on 16 vCPUs (AMD EPYC), summing to 3.3 h.", "r²SCAN+U single point, 3 runs (18 atoms, spin-polarised): from 66 s (4×4×4 k-mesh) to 78 s (60 k-points) on 4 vCPUs (AMD EPYC), summing to 3.7 min.", "r²SCAN+U single point, 15 runs (spin-polarised, cell with vacuum): from 45 s (36 atoms, 6 k-points) to 10 min (90 atoms, 12 k-points) on 16 vCPUs (AMD EPYC), summing to 44 min.", "r²SCAN+U single point with band energies, 2 runs (90 atoms, 12 k-points, bands at 20 k-points, spin-polarised, cell with vacuum): 11 to 13 min each on 32 vCPUs (AMD EPYC).", "r²SCAN+U single point with band energies (18 atoms, 45 k-points, bands at 1 k-point, spin-polarised): 46 s on 4 vCPUs (AMD EPYC).", "r²SCAN+U single point with band energies, 3 runs (54 atoms, spin-polarised, cell with vacuum): from 8.3 min to 11 min (both of those: 12 k-points, bands at 29 k-points) on 16 vCPUs (AMD EPYC), summing to 29 min.", "HSE06 single point with band energies, 2 runs (18 atoms, 45 k-points, bands at 3 k-points, spin-polarised): 2.9 to 3.0 min each on 16 vCPUs (AMD EPYC).", "PBEsol+U single point, 2 runs (18 atoms, 3×3×3 k-mesh, spin-polarised): 17 to 18 s each on 4 vCPUs (AMD EPYC).", "PBEsol+U search for the lowest filling of the orbitals (18 atoms, 3×3×3 k-mesh, spin-polarised, light settings): 49 s on 4 vCPUs (AMD EPYC).", "HSE06 single point, 5 runs (spin-polarised, cell with vacuum): from 20 min (36 atoms, 6 k-points) to 76 min (36 atoms, 9 k-points) on 16 vCPUs (AMD EPYC), summing to 3.9 h.", "Together these used 153 vCPU-hours.", "These runs were for 5 cuts of its faces together."]}}